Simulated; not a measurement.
{"material": "amorphous SiO₂/largely crystalline HfO₂ with an oxide layer of 75% Mo and 25% Sc", "family": "dipole layers between amorphous silica and largely crystalline hafnia", "design": {"dopant": "Sc", "codopant": "Mo", "share": 75}, "added_cations_1e14_per_cm2": {"Mo": 5.44, "Sc": 1.81}, "method": "Learned potentials made this structure. NEP89 quenched the two films, and PET-MAD relaxed them, and then, with every mass set to 25 u, melted the middle of the stack at 5000 K, held it at 3200 K for 4.5 ps, cooled it to 1400 K in 9 ps and then to 100 K, and relaxed it. r²SCAN at 500 eV (PAW, Γ point, dipole correction) then relaxed it for up to 12 steps, towards 0.12 eV/Å. Atoms tagged 0 stayed where the potentials put them, and those tagged 2 moved as one body. The undoped stacks' and crystalline oxides' values were calculated beforehand in the DFT code, with the same PAW files. A threshold shift is the vacuum step of a blank, which is the same stack with a layer of HfO₂, less this stack's.", "check_against_measurements": "This method missed its check: for six elements, differences between mean shifts were 0.32 V off, where 0.25 was allowed and predicting no change gives 0.44. That supports a large change's direction, and not its size. The other quantities are unchecked. No measured shift was compared for Mo. Measured with Sc alone, in other stacks: −0.05 V for a whole film of its oxide, with fixed charge taken out (Adachi et al., ECS Transactions 11(4), 157, 2007).", "limits": "There is no silicon channel, gate metal or fixed charge, and the layer was put at the interface by hand. The potentials have no explicit long-range electrostatics. PET-MAD's energies favour large dipoles more than r²SCAN's do, so it probably exaggerates differences between layers. The slab's free faces can set its gap. The melt's height is fixed by an assumed volume for each oxide, which the added thickness mostly repeats.", "note": "This is one small glass. Its step scatters from glass to glass by 0.6 to 1.2 V, depending on the layer, so only the mean of many is a prediction. A state's shares are as the DFT code divides it among the atoms, and another division would give other shares.", "zero_of_the_shifts": "The blank only adds HfO₂ to HfO₂, which should shift nothing, yet its vacuum step lies 0.26 ± 0.05 V from that of the stack with no layer, for an unknown cause. So the zero of these shifts is unsure by about that much, and those from the blank were mostly more negative than the measured ones. This layer's mean shift is negative from the blank and positive from the stack with no layer, so the calculation doesn't show which way it moves a threshold.", "threshold_shift_of_all_cells_V": {"mean": -0.142, "standard_error": 0.07, "cells": 127, "mean_from_the_stack_with_no_layer": 0.121}, "r2SCAN": {"vacuum_step_hafnia_less_silica_eV": -0.255, "slab_gap_eV": 1.342, "highest_filled_state_shares": {"Si": 0.0, "O": 0.96, "Hf": 0.04, "Mo": 0.0, "Sc": 0.0}, "lowest_empty_state_shares": {"Si": 0.01, "O": 0.38, "Hf": 0.02, "Mo": 0.59, "Sc": 0.01}, "threshold_shift_V": -1.611, "largest_force_left_eV_per_angstrom": 0.094, "dopants": {"Mo": {"effective_coordination_number": 4.11, "oxygen_bond_angstrom": 1.801, "share_of_its_oxygens_on_Si": 0.15, "share_of_its_oxygens_on_Hf": 0.58}, "Sc": {"effective_coordination_number": 5.41, "oxygen_bond_angstrom": 2.115, "share_of_its_oxygens_on_Si": 0.4, "share_of_its_oxygens_on_Hf": 0.4}}, "Si_O_Si_bridges": 44, "oxygens_on_one_Si": 8, "O_O_bonds": 0}, "structure_from_the_learned_potentials": {"cell_angstrom": [10.5, 10.5, 30.0], "elements": "Si O O O O Si O Si O O O O O O O O Si O O O O Si Si O Si Si Si Si O O O O O O O O O Si O O O Si Si O O O Si O Si Si Si Si O O Si O O O O O O O Si Si O O Si Si O Si O O O O O O O Hf O O O O O O Hf Hf Hf Hf Hf Hf Hf O O Hf Hf Hf Hf Hf Hf Hf Hf Hf Hf O O O O O Hf O O O Hf O O Hf O O O O O O O O O O O O O Hf O O Hf O O O O O Hf O O O O O O O O Mo O O O Mo O O O Mo O O O O Sc O O Mo O O O O O O Mo Mo Sc", "tags": "00000110011001011111111110001000100000011011111001110100100101001111111022111212111212111222212111111221221221112122111222122212221122221112211211111111111111111111111111111", "positions_angstrom": [[9.438, 1.567, 7.24], [3.667, 6.087, 7.4], [10.252, 8.343, 5.62], [7.912, 2.169, 7.393], [0.241, 3.894, 8.522], [0.634, 8.904, 11.533], [0.713, 4.181, 12.495], [0.986, 3.529, 7.148], [6.335, 0.138, 7.155], [6.797, 5.639, 11.422], [4.357, 10.36, 10.689], [3.45, 8.221, 8.923], [4.907, 9.695, 5.263], [0.973, 2.184, 10.81], [9.073, 8.654, 8.119], [3.176, 4.598, 11.582], [1.705, 5.261, 11.803], [6.774, 0.567, 11.249], [1.074, 5.597, 10.354], [3.891, 9.16, 13.174], [2.31, 8.677, 11.335], [6.252, 6.929, 10.571], [7.011, 0.075, 12.773], [1.635, 6.388, 12.958], [10.244, 5.027, 9.581], [6.342, 1.71, 7.51], [2.511, 9.424, 8.333], [1.383, 8.343, 5.823], [0.452, 8.597, 13.107], [2.467, 2.821, 7.271], [5.47, 8.047, 7.203], [5.261, 2.635, 6.694], [8.097, 3.571, 12.762], [9.355, 0.16, 6.46], [1.267, 4.969, 6.474], [10.402, 2.577, 6.384], [9.43, 6.233, 8.86], [3.481, 10.419, 5.675], [10.253, 1.352, 8.634], [1.841, 10.479, 9.331], [5.444, 6.418, 9.26], [2.72, 5.62, 6.153], [3.829, 3.271, 12.289], [9.146, 4.516, 10.667], [5.807, 1.668, 9.073], [5.104, 7.868, 11.31], [1.003, 2.593, 12.4], [7.583, 8.795, 5.875], [6.082, 9.27, 6.34], [5.41, 1.124, 10.542], [3.942, 9.027, 11.538], [9.066, 7.701, 9.421], [2.229, 6.995, 5.39], [0.083, 10.389, 11.116], [9.071, 9.065, 6.531], [2.196, 9.582, 5.105], [10.343, 2.042, 13.361], [1.453, 8.596, 7.429], [3.56, 4.339, 5.487], [7.581, 7.762, 10.106], [3.37, 10.364, 7.315], [10.231, 8.01, 10.515], [4.518, 7.212, 8.212], [3.714, 2.834, 6.174], [5.646, 0.375, 13.578], [8.139, 0.948, 13.467], [8.776, 2.414, 13.716], [8.233, 4.978, 11.944], [1.152, 2.875, 16.368], [0.616, 0.868, 9.926], [4.749, 2.395, 11.31], [3.457, 1.497, 5.244], [0.285, 9.77, 22.869], [3.79, 1.996, 23.077], [8.472, 2.881, 15.229], [2.103, 7.425, 18.806], [6.359, 1.875, 18.189], [7.288, 0.523, 24.458], [2.057, 3.566, 21.214], [7.284, 9.769, 22.87], [5.538, 2.892, 21.304], [5.822, 4.159, 19.039], [4.606, 7.803, 18.412], [5.536, 6.93, 24.889], [7.308, 2.316, 20.012], [3.788, 0.522, 24.456], [0.158, 4.096, 20.725], [4.554, 0.493, 21.189], [3.133, 7.295, 17.056], [2.037, 8.361, 23.353], [9.037, 3.114, 23.373], [9.035, 4.488, 24.842], [2.038, 1.673, 24.893], [5.945, 6.198, 18.624], [5.537, 8.36, 23.353], [0.22, 7.758, 20.179], [7.595, 0.337, 17.535], [7.261, 8.961, 20.416], [3.624, 7.797, 20.223], [3.965, 3.949, 20.573], [4.968, 3.076, 17.497], [7.286, 5.78, 24.468], [3.786, 5.78, 24.467], [3.673, 3.783, 15.865], [9.036, 6.929, 24.888], [5.535, 9.734, 24.82], [7.101, 9.267, 18.48], [2.034, 4.488, 24.842], [5.538, 3.112, 23.374], [3.313, 0.847, 14.977], [3.62, 8.747, 15.686], [3.712, 1.832, 20.0], [0.286, 5.779, 24.466], [5.293, 8.77, 21.18], [3.785, 4.52, 22.888], [0.288, 0.523, 24.456], [8.945, 3.13, 21.076], [1.884, 5.644, 16.62], [10.265, 5.949, 20.512], [0.286, 4.521, 22.887], [5.536, 4.488, 24.842], [7.287, 4.522, 22.887], [1.926, 8.156, 21.25], [0.287, 1.998, 23.078], [9.04, 9.733, 24.821], [2.035, 6.929, 24.887], [9.158, 10.364, 16.407], [3.787, 7.244, 23.071], [0.286, 7.243, 23.07], [9.037, 8.359, 23.353], [0.59, 4.2, 18.723], [9.116, 8.566, 21.132], [2.039, 3.112, 23.373], [9.038, 1.672, 24.895], [7.286, 7.243, 23.07], [7.289, 1.998, 23.079], [4.673, 5.924, 16.822], [7.404, 5.902, 17.165], [0.014, 9.039, 16.769], [5.54, 1.672, 24.895], [2.038, 9.735, 24.822], [3.38, 9.941, 19.828], [7.022, 7.05, 19.953], [3.782, 9.768, 22.868], [7.344, 8.942, 12.889], [5.675, 0.372, 16.263], [2.566, 2.382, 12.84], [2.503, 0.681, 18.666], [4.772, 3.892, 13.478], [3.491, 1.55, 17.482], [3.723, 6.274, 14.497], [4.75, 4.957, 15.025], [4.327, 5.918, 20.273], [6.202, 3.931, 16.043], [6.282, 8.585, 15.318], [7.315, 7.696, 14.314], [8.616, 3.643, 17.868], [8.879, 6.16, 12.879], [8.522, 1.045, 19.14], [1.144, 7.818, 15.552], [2.378, 8.04, 13.912], [9.604, 5.255, 15.644], [3.306, 3.938, 18.508], [1.758, 4.061, 17.402], [6.43, 0.55, 20.628], [9.973, 8.228, 18.399], [1.664, 9.956, 17.559], [6.491, 6.095, 14.373], [8.895, 7.793, 15.14], [1.174, 1.544, 19.269], [4.58, 10.258, 15.009], [8.21, 4.439, 16.419], [10.333, 6.585, 14.162]]}, "structure_after_r2SCAN": {"cell_angstrom": [10.5, 10.5, 30.0], "elements": "Si O O O O Si O Si O O O O O O O O Si O O O O Si Si O Si Si Si Si O O O O O O O O O Si O O O Si Si O O O Si O Si Si Si Si O O Si O O O O O O O Si Si O O Si Si O Si O O O O O O O Hf O O O O O O Hf Hf Hf Hf Hf Hf Hf O O Hf Hf Hf Hf Hf Hf Hf Hf Hf Hf O O O O O Hf O O O Hf O O Hf O O O O O O O O O O O O O Hf O O Hf O O O O O Hf O O O O O O O O Mo O O O Mo O O O Mo O O O O Sc O O Mo O O O O O O Mo Mo Sc", "tags": "00000110011001011111111110001000100000011011111001110100100101001111111022111212111212111222212111111221221221112122111222122212221122221112211211111111111111111111111111111", "positions_angstrom": [[9.438, 1.567, 7.24], [3.667, 6.087, 7.4], [10.252, 8.343, 5.62], [7.912, 2.169, 7.393], [0.241, 3.894, 8.522], [0.63, 8.954, 11.476], [0.769, 4.202, 12.519], [0.986, 3.529, 7.148], [6.335, 0.138, 7.155], [6.892, 5.647, 11.413], [4.377, 10.306, 10.547], [3.45, 8.221, 8.923], [4.907, 9.695, 5.263], [0.977, 2.191, 10.822], [9.073, 8.654, 8.119], [3.189, 4.585, 11.494], [1.73, 5.27, 11.749], [6.821, 0.428, 11.096], [1.099, 5.591, 10.302], [3.926, 9.146, 13.014], [2.307, 8.662, 11.238], [6.288, 6.892, 10.536], [7.15, -0.066, 12.608], [1.593, 6.434, 12.853], [10.251, 5.031, 9.574], [6.342, 1.71, 7.51], [2.511, 9.424, 8.333], [1.383, 8.343, 5.823], [0.536, 8.834, 13.064], [2.467, 2.821, 7.271], [5.47, 8.047, 7.203], [5.261, 2.635, 6.694], [8.159, 3.549, 12.802], [9.355, 0.16, 6.46], [1.267, 4.969, 6.474], [10.402, 2.577, 6.384], [9.43, 6.233, 8.86], [3.481, 10.419, 5.675], [10.253, 1.352, 8.634], [1.858, 10.506, 9.314], [5.458, 6.386, 9.232], [2.72, 5.62, 6.153], [3.869, 3.252, 12.181], [9.203, 4.506, 10.694], [5.82, 1.688, 9.049], [5.133, 7.833, 11.243], [1.038, 2.604, 12.413], [7.583, 8.795, 5.875], [6.082, 9.27, 6.34], [5.444, 1.055, 10.478], [3.958, 8.982, 11.396], [9.071, 7.702, 9.416], [2.229, 6.995, 5.39], [0.025, 10.395, 11.013], [9.071, 9.065, 6.531], [2.196, 9.582, 5.105], [10.404, 2.069, 13.41], [1.453, 8.596, 7.429], [3.56, 4.339, 5.487], [7.577, 7.764, 10.056], [3.37, 10.364, 7.315], [10.217, 7.992, 10.532], [4.518, 7.212, 8.212], [3.714, 2.834, 6.174], [5.803, 0.213, 13.427], [8.273, 0.87, 13.219], [8.799, 2.318, 13.698], [8.306, 4.957, 11.986], [1.089, 2.692, 16.083], [0.628, 0.896, 9.907], [4.757, 2.303, 11.246], [3.457, 1.497, 5.244], [0.158, 9.744, 22.483], [3.662, 1.971, 22.692], [8.367, 2.622, 15.229], [1.964, 7.305, 18.443], [6.28, 1.85, 17.905], [7.161, 0.498, 24.072], [1.933, 3.527, 20.82], [7.157, 9.744, 22.485], [5.404, 2.822, 20.938], [5.571, 4.136, 18.733], [4.461, 7.781, 18.085], [5.409, 6.905, 24.503], [7.244, 2.255, 19.705], [3.66, 0.497, 24.071], [0.039, 4.05, 20.344], [4.418, 0.518, 20.811], [2.978, 7.205, 16.736], [1.909, 8.336, 22.968], [8.91, 3.089, 22.988], [8.908, 4.463, 24.457], [1.911, 1.648, 24.507], [5.779, 6.178, 18.379], [5.41, 8.335, 22.968], [0.072, 7.716, 19.842], [7.503, 0.29, 17.241], [7.135, 8.957, 20.072], [3.491, 7.794, 19.888], [3.844, 3.926, 20.226], [4.809, 2.963, 17.237], [7.159, 5.755, 24.082], [3.659, 5.755, 24.082], [3.647, 3.732, 15.532], [8.909, 6.904, 24.503], [5.408, 9.709, 24.435], [6.979, 9.194, 18.128], [1.907, 4.463, 24.456], [5.41, 3.087, 22.988], [3.372, 0.794, 14.636], [3.644, 8.7, 15.474], [3.659, 1.853, 19.529], [0.159, 5.754, 24.081], [5.146, 8.752, 20.803], [3.657, 4.495, 22.502], [0.16, 0.498, 24.071], [8.85, 3.087, 20.747], [1.704, 5.504, 16.025], [10.135, 5.898, 20.14], [0.158, 4.496, 22.501], [5.409, 4.463, 24.456], [7.16, 4.497, 22.502], [1.783, 8.145, 20.868], [0.16, 1.973, 22.692], [8.912, 9.708, 24.436], [1.908, 6.904, 24.501], [9.031, 10.312, 16.072], [3.66, 7.219, 22.686], [0.158, 7.218, 22.684], [8.91, 8.334, 22.968], [0.386, 4.215, 18.3], [8.983, 8.526, 20.773], [1.911, 3.087, 22.988], [8.91, 1.647, 24.51], [7.159, 7.218, 22.685], [7.161, 1.973, 22.693], [4.576, 5.868, 16.547], [7.345, 5.779, 16.998], [-0.144, 8.972, 16.426], [5.412, 1.648, 24.51], [1.91, 9.71, 24.436], [3.196, 9.962, 19.494], [6.873, 7.022, 19.675], [3.655, 9.743, 22.483], [7.558, 8.82, 12.76], [5.644, 0.3, 16.052], [2.611, 2.408, 12.79], [2.354, 0.67, 18.292], [4.896, 3.873, 13.276], [3.379, 1.458, 17.075], [3.769, 6.24, 14.188], [4.756, 4.947, 14.808], [4.172, 5.908, 19.932], [6.158, 3.835, 15.863], [6.506, 8.51, 15.157], [7.526, 7.569, 14.19], [8.355, 3.484, 17.916], [8.981, 6.092, 12.96], [8.41, 0.894, 18.914], [1.224, 7.756, 15.398], [2.316, 8.127, 13.699], [9.561, 4.917, 15.662], [3.089, 3.94, 18.113], [1.575, 4.003, 17.019], [6.27, 0.492, 20.265], [9.841, 8.205, 18.067], [1.493, 9.939, 17.252], [6.562, 6.055, 14.24], [9.098, 7.593, 15.112], [1.081, 1.624, 18.887], [4.599, 10.169, 14.776], [8.063, 4.235, 16.398], [10.531, 6.182, 14.375]]}, "run_times": ["melt and quench of 2 cells with the learned potential PET-MAD, 64 runs (173 atoms): 3,276 to 6,754 s each on 4 vCPUs (AMD EPYC).", "r²SCAN relaxation, 128 runs (173 atoms): 110 to 1,056 s each on 16 vCPUs (AMD EPYC, Intel Xeon).", "HSE06 single point, 4 runs (173 atoms): 512 to 878 s each on 16 vCPUs (AMD EPYC, Intel Xeon)."]}